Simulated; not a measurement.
{"material": "amorphous InGaZnO₄", "defect": "interstitial N", "method": "These results are calculated by density functional theory, in the hybrid HSE06 unless a key names another functional. The film is modelled by 6 periodic cells, with no surface, which were chosen from 8 for a low energy and a wide gap. First the learned potential PET-MAD-S 1.6 quenched them from the melt at about 60 K/ps, with springs to keep hot anions from pairing. r²SCAN then aged each by keeping whichever of over 100 local disturbances lowered it, and r²SCAN+rVV10 relaxed it to zero stress. Plain r²SCAN then relaxed its atoms once more. Each site is a random hollow of a cell. The film only relaxes about the defect, and isn't melted or annealed with it, so an impurity that was there during growth may be bonded otherwise. The search can move the defect by a bond or more, and to another place at each charge. Our plane-wave PAW DFT code relaxed each charge at fixed volume and spin, first in r²SCAN (500 eV) from distorted starts and from the neighbouring charges' structures, and then in HSE06 (450 eV) from the best of those, at the k-point (¼, ¼, ¼), with Γ too for the band edges. Spin–orbit coupling and zero-point motion are left out. Charged cells have Kumagai and Oba's correction, and vertical levels that of Gake et al., both in our own code, with the film's dielectric constants from perturbation theory in r²SCAN, at Γ in one to three of its cells.", "known_error": "In our tests, mostly on vacancies, H and main-group guests in oxides and nitrides, a site's thermodynamic level in HSE06 moved by 0.05 eV in VASP at the same structures (root mean square), by 0.2 in a cell four times as large, and by 0.2 with 60% more starts, which moved a mean of six sites by 0.1. Most hardly moved, and a few by 1 eV or more. Those starts moved HSE06's vertical levels by 0.4 eV, and formation energies in both HSE06 and r²SCAN by 0.2, apart from two sites in Si₃N₄. Where we compared them, HSE06's gaps of such cells lay from about 1.5 eV under measured ones (SiO₂ and AlN) to about 1 over (Nb₂O₅), so whether a level near an edge is in a real film's gap isn't settled.", "check_against_measurements": "In HSE06, eleven vertical levels in amorphous oxides were 0.9 eV from measured absorption, photoemission and detrapping energies (root mean square), which misses our bar of 0.6, though an absorption also has the attraction that these leave out. The error in a change was 1.2 eV, against 2.1 for predicting none. HSE06's thermodynamic levels in two silicate glasses failed against redox potentials in melts: under 80% of pairs were in order, and changes were worse than predicting none. A melt compensates each charge and these cells don't, and the errors follow the defect's charge, by about 1 eV for each unit.", "definitions": "A level is the Fermi level at which two relaxed charges are equal in energy, whatever barrier lies between them. A vertical level keeps the atoms of its first charge, and has no attraction between electron and hole. Each method's edges are its own highest filled and lowest empty levels of the same cell with nothing added. They can be tail states, and they and the film's own traps can lie on the miscoordinated atoms that a fast quench leaves. U is the level at which a charge gains an electron less that at which it loses one. It is given only at sites where every carrier is on or beside the defect, so its mean needn't be the difference of the mean levels. A carrier counts as spread if under about half of it lies in a sphere of 15 atoms' volume. So small a cell can't hold a shallow, hydrogen-like state. A state with no unpaired electron is spin-restricted. Each method has its own state of each charge, which is the lowest that it found, except that one with a spread carrier has to be 0.7 eV lower to count, and one with a carrier trapped elsewhere 0.5 eV. Charges that weren't tried can be lower, as the film itself can trap further carriers. A bond is any contact within 0.45 Å of the covalent radii's sum that no third atom bridges at over 80°. Formation energies have the Fermi level at the method's own valence edge, and exchange atoms with N₂ molecules. They leave out what the glass itself gained, where undoing the defect shows a gain. An atom's spin or share is that in its Voronoi cell.", "charges_tried": ["+1", "0", "−1", "−2", "−3"], "site": "5 of 6", "place_angstrom": [4.87, 4.59, 2.57], "the_host_cells_atoms_by_number_of_bonds_in_r2scan": {"Ga": {"4": 8, "5": 6, "6": 1}, "In": {"5": 9, "6": 6}, "O": {"3": 26, "4": 33, "5": 1}, "Zn": {"4": 9, "5": 6}}, "structure_before_relaxing_made_from_the_r2scan_host": {"lattice_angstrom": [[10.6, -0.059, 0.395], [-0.066, 11.175, 0.141], [0.393, 0.138, 10.858]], "positions_angstrom": {"Ga1": [1.38, 1.58, 4.5], "Ga2": [7.53, 7.0, 7.79], "Ga3": [9.62, 3.79, 11.62], "Ga4": [6.83, 8.03, 1.94], "Ga5": [9.24, 5.79, 5.77], "Ga6": [1.79, 3.6, 10.09], "Ga7": [7.7, 9.01, 9.91], "Ga8": [8.9, 9.95, 2.84], "Ga9": [10.63, 9.94, 10.48], "Ga10": [6.16, 10.02, 4.34], "Ga11": [10.18, 0.3, 7.82], "Ga12": [4.55, 5.73, 8.02], "Ga13": [0.6, 0.94, 1.08], "Ga14": [3.79, 7.86, 2.95], "Ga15": [2.96, 10.73, 3.1], "In16": [4.74, 8.88, 8.29], "In17": [4.04, 1.18, 6.01], "In18": [5.61, 6.95, 5.17], "In19": [6.97, 5.19, 2.85], "In20": [2.23, 6.42, 6.03], "In21": [8.05, 1.34, 9.71], "In22": [6.56, 4.03, 5.97], "In23": [4.73, 2.64, 8.94], "In24": [10.04, 5.07, 8.82], "In25": [2.7, 0.05, 8.93], "In26": [8.59, 1.82, 3.44], "In27": [10.65, 8.45, 7.77], "In28": [0.81, 7.82, 3.64], "In29": [9.82, 7.12, 0.9], "In30": [0.23, 4.5, 3.02], "O31": [0.6, 2.84, 11.37], "O32": [8.21, 6.08, 9.19], "O33": [2.21, 4.14, 2.46], "O34": [0.51, 6.43, 2.05], "O35": [2.48, 11.25, 4.87], "O36": [0.88, 3.6, 8.49], "O37": [1.32, 8.24, 10.39], "O38": [10.33, 5.34, 10.89], "O39": [8.12, 6.76, 2.06], "O40": [5.58, 7.15, 3.04], "O41": [2.74, 2.77, 5.14], "O42": [0.54, 1.57, 6.31], "O43": [2.83, 6.67, 3.99], "O44": [5.39, 4.55, 9.18], "O45": [3.86, 10.44, 7.25], "O46": [8.47, 1.33, 7.61], "O47": [1.84, 1.09, 2.49], "O48": [6.68, 8.7, 5.5], "O49": [3.15, 2.37, 10.46], "O50": [8.86, 3.96, 2.55], "O51": [7.97, 11.05, 4.67], "O52": [1.2, -0.35, -0.07], "O53": [6.78, 8.56, 8.34], "O54": [3.13, 1.77, 7.86], "O55": [9.65, 8.81, 4.06], "O56": [5.58, 0.54, 4.77], "O57": [8.51, 3.34, 10.25], "O58": [6.19, 5.92, 7.02], "O59": [2.16, 9.14, 2.52], "O60": [5.65, 2.38, 6.96], "O61": [4.06, 10.01, 10.06], "O62": [4.07, 7.58, 6.56], "O63": [4.29, 9.35, 4.07], "O64": [10.51, 2.56, 4.36], "O65": [3.48, 7.29, 1.2], "O66": [7.12, 10.67, 10.28], "O67": [7.86, 2.65, 5.19], "O68": [10.95, 5.73, 5.14], "O69": [5.98, 4.92, 0.96], "O70": [9.68, 0.44, 2.34], "O71": [9.35, 9.18, 1.2], "O72": [4.34, 11.2, 1.99], "O73": [1.4, 8.38, 5.66], "O74": [4.21, 7.08, 9.25], "O75": [0.95, 6.62, 7.83], "O76": [9.0, 7.33, 6.73], "O77": [7.11, 1.85, 1.99], "O78": [5.32, 4.84, 4.45], "O79": [6.61, 8.07, 11.09], "O80": [1.01, 10.21, 8.31], "O81": [9.51, 10.02, 7.08], "O82": [9.87, 11.61, 9.85], "O83": [7.02, 9.69, 2.68], "O84": [9.47, 8.56, 9.65], "O85": [2.6, 5.19, 10.42], "O86": [4.55, 2.83, 2.53], "O87": [6.02, 1.85, 10.33], "O88": [9.13, 4.42, 7.02], "O89": [7.72, 5.6, 4.8], "O90": [3.25, 4.88, 7.04], "Zn91": [2.38, 8.95, 0.52], "Zn92": [7.26, 0.97, 6.08], "Zn93": [7.14, 4.77, 10.0], "Zn94": [3.66, 4.05, 3.83], "Zn95": [3.07, 9.4, 5.75], "Zn96": [8.57, 9.28, 5.63], "Zn97": [1.99, 3.18, 6.99], "Zn98": [5.28, 6.62, 10.97], "Zn99": [5.12, -0.26, 0.12], "Zn100": [5.55, 1.21, 2.92], "Zn101": [2.28, 5.76, 1.36], "Zn102": [5.82, 2.95, 1.01], "Zn103": [2.97, 2.49, 1.53], "Zn104": [9.54, 2.65, 6.36], "Zn105": [2.14, 6.77, 9.43], "N106": [4.87, 4.59, 2.57]}}, "gap_in_hse06_ev": 2.5, "gap_in_r2scan_ev": 1.34, "levels": [{"charges": "+1/0", "above_valence_edge_in_hse06_ev": 2.13, "below_conduction_edge_in_hse06_ev": 0.37, "above_valence_edge_in_r2scan_ev": 1.28}, {"charges": "0/−1", "above_valence_edge_in_hse06_ev": 2.49, "below_conduction_edge_in_hse06_ev": 0.01, "above_valence_edge_in_r2scan_ev": 1.54}, {"charges": "−1/−2", "above_valence_edge_in_hse06_ev": 3.37, "below_conduction_edge_in_hse06_ev": -0.86, "above_valence_edge_in_r2scan_ev": 2.28, "notes_on_hse06": ["Here it lies above the conduction edge, so charge −2 is at best metastable."]}, {"charges": "−2/−3", "above_valence_edge_in_hse06_ev": 2.7, "below_conduction_edge_in_hse06_ev": -0.2, "above_valence_edge_in_r2scan_ev": 1.97, "notes_on_hse06": ["Here it lies above the conduction edge, so charge −3 is at best metastable."]}, {"charges": "−1/−3", "above_valence_edge_in_hse06_ev": 3.03, "below_conduction_edge_in_hse06_ev": -0.53, "above_valence_edge_in_r2scan_ev": 2.13, "notes_on_hse06": ["Here it lies above the conduction edge, so charge −3 is at best metastable."]}], "vertical_levels": [{"from_charge": "0", "to_charge": "+1", "above_valence_edge_in_hse06_ev": 0.78, "below_conduction_edge_in_hse06_ev": 1.73}, {"from_charge": "−1", "to_charge": "0", "above_valence_edge_in_hse06_ev": 0.99, "below_conduction_edge_in_hse06_ev": 1.51}, {"from_charge": "−2", "to_charge": "−1", "above_valence_edge_in_hse06_ev": 0.77, "below_conduction_edge_in_hse06_ev": 1.74}, {"from_charge": "−2", "to_charge": "−3", "above_valence_edge_in_hse06_ev": 3.91, "below_conduction_edge_in_hse06_ev": -1.41, "notes_on_hse06": ["Here it lies within the conduction band."]}, {"from_charge": "−3", "to_charge": "−2", "above_valence_edge_in_hse06_ev": 1.65, "below_conduction_edge_in_hse06_ev": 0.86}], "u_by_charge_in_hse06_ev": {"0": 0.36, "−1": 0.87, "−2": -0.67}, "states_in_hse06": [{"charge": "+1", "unpaired_electrons": 2, "carriers": "on or beside the defect", "lowest_of_the_charges_tried_at_fermi_levels": "below 2.13 eV", "formation_energy_in_hse06_ev": 1.28, "formation_energy_in_r2scan_ev": 1.95, "correction_included_in_hse06_ev": 0.24, "bonds_of_the_added_N": "O at 1.22, Zn at 2.07, In at 2.31 Å", "new_bonds_between_anions": ["O77–N106 at 1.22 Å"], "atoms_with_most_spin": [{"atom": "N106", "spin": 0.95}, {"atom": "O77", "spin": 0.76, "from_the_added_atom_angstrom": 1.2, "bonds": "N at 1.22, In at 2.41 Å"}], "other_minima": [{"uncorrected_energy_over_this_in_hse06_ev": 0.62, "unpaired_electrons": 0}], "unpaired_electrons_tried_in_either_method": [0, 2], "starts": {"HSE06": 2, "r²SCAN": 29}, "largest_force_ev_per_angstrom": 0.017, "relaxed_positions_of_atoms_that_moved_over_0.15_angstrom": {"In26": [8.74, 1.77, 3.64], "O66": [6.95, 10.69, 9.97], "O70": [9.76, 0.4, 2.48], "O77": [7.51, 0.81, 1.17], "Zn100": [5.32, 1.23, 2.95], "Zn102": [5.51, 3.09, 0.82], "N106": [7.12, 1.6, 2.0]}}, {"charge": "0", "unpaired_electrons": 1, "carriers": "on or beside the defect", "lowest_of_the_charges_tried_at_fermi_levels": "above 2.13 eV and below 2.49 eV", "formation_energy_in_hse06_ev": 3.41, "formation_energy_in_r2scan_ev": 3.23, "bonds_of_the_added_N": "O at 1.31, Zn at 2.08, Zn at 2.08, In at 2.19 Å", "new_bonds_between_anions": ["O77–N106 at 1.31 Å"], "atoms_with_most_spin": [{"atom": "O77", "spin": 0.44, "from_the_added_atom_angstrom": 1.3, "bonds": "N at 1.31, In at 2.24 Å"}, {"atom": "N106", "spin": 0.43}], "other_minima": [{"uncorrected_energy_over_this_in_hse06_ev": 0.19, "unpaired_electrons": 1}], "unpaired_electrons_tried_in_either_method": [1, 3], "starts": {"HSE06": 2, "r²SCAN": 27}, "largest_force_ev_per_angstrom": 0.02, "relaxed_positions_of_atoms_that_moved_over_0.15_angstrom": {"In26": [8.63, 1.73, 3.59], "O51": [7.88, 11.08, 4.87], "O66": [6.95, 10.67, 9.92], "O70": [9.87, 0.35, 2.66], "O77": [7.74, 0.87, 1.09], "Zn92": [7.23, 1.04, 6.21], "N106": [7.22, 1.75, 1.91]}}, {"charge": "−1", "unpaired_electrons": 0, "carriers": "on or beside the defect", "lowest_of_the_charges_tried_at_fermi_levels": "above 2.49 eV", "formation_energy_in_hse06_ev": 5.91, "formation_energy_in_r2scan_ev": 4.78, "correction_included_in_hse06_ev": 0.02, "bonds_of_the_added_N": "O at 1.47, Zn at 1.96, Zn at 2.04, In at 2.13 Å", "new_bonds_between_anions": ["O77–N106 at 1.47 Å"], "other_minima": [{"uncorrected_energy_over_this_in_hse06_ev": 0.13, "unpaired_electrons": 0}], "unpaired_electrons_tried_in_either_method": [0, 2], "starts": {"HSE06": 2, "r²SCAN": 43}, "largest_force_ev_per_angstrom": 0.027, "relaxed_positions_of_atoms_that_moved_over_0.15_angstrom": {"Ga3": [9.55, 3.59, 11.62], "In21": [8.13, 1.41, 9.83], "In25": [2.64, 0.18, 9.06], "In26": [8.57, 1.75, 3.61], "O45": [3.96, 10.4, 7.12], "O46": [8.57, 1.4, 7.72], "O51": [7.81, 11.11, 4.97], "O56": [5.4, 0.58, 4.5], "O57": [8.6, 3.53, 9.97], "O62": [4.11, 7.44, 6.6], "O67": [7.94, 2.7, 5.31], "O70": [9.8, 0.31, 2.72], "O72": [4.29, 11.04, 1.87], "O77": [8.19, 1.73, 1.07], "Zn92": [7.28, 1.07, 6.31], "Zn100": [5.56, 1.09, 2.63], "N106": [7.15, 2.07, 2.05]}}, {"charge": "−2", "unpaired_electrons": 1, "carriers": "on or beside the defect", "formation_energy_in_hse06_ev": 9.27, "formation_energy_in_r2scan_ev": 7.06, "correction_included_in_hse06_ev": 0.3, "bonds_of_the_added_N": "Zn at 2.00, In at 2.19, In at 2.22, In at 2.30 Å", "atoms_with_most_spin": [{"atom": "N106", "spin": 0.73}, {"atom": "O86", "spin": 0.11, "from_the_added_atom_angstrom": 2.4, "bonds": "Zn at 1.88, Zn at 1.93, Zn at 1.97, Zn at 2.05 Å"}, {"atom": "O67", "spin": 0.11, "from_the_added_atom_angstrom": 2.4, "bonds": "Zn at 1.93, Zn at 1.98, In at 2.10, In at 2.14 Å"}], "other_minima": [{"uncorrected_energy_over_this_in_hse06_ev": 0.08, "unpaired_electrons": 1}], "unpaired_electrons_tried_in_either_method": [1], "starts": {"HSE06": 2, "r²SCAN": 33}, "largest_force_ev_per_angstrom": 0.018, "relaxed_positions_of_atoms_that_moved_over_0.15_angstrom": {"Ga3": [9.52, 3.58, 11.55], "In19": [7.18, 5.04, 2.74], "In21": [8.14, 1.38, 9.91], "In22": [6.39, 3.85, 5.6], "O50": [9.07, 3.99, 2.53], "O57": [8.68, 3.48, 9.82], "O66": [7.18, 10.7, 10.44], "O67": [8.08, 2.63, 5.37], "O69": [6.1, 4.93, 0.84], "O72": [4.51, 11.3, 2.13], "O77": [7.81, 2.1, 1.17], "O78": [4.82, 5.03, 4.92], "O86": [4.49, 2.98, 2.32], "O88": [9.28, 4.51, 7.04], "O90": [3.13, 4.97, 7.2], "Zn93": [7.18, 4.75, 9.84], "Zn100": [5.42, 1.5, 3.16], "Zn104": [9.55, 2.67, 6.63], "N106": [6.57, 3.1, 3.52]}}, {"charge": "−3", "unpaired_electrons": 0, "formation_energy_in_hse06_ev": 11.97, "formation_energy_in_r2scan_ev": 9.03, "correction_included_in_hse06_ev": 0.88, "bonds_of_the_added_N": "Zn at 1.97, In at 2.13, In at 2.15, In at 2.16 Å", "other_minima": [{"uncorrected_energy_over_this_in_hse06_ev": 0.11, "unpaired_electrons": 0}], "unpaired_electrons_tried_in_either_method": [0], "starts": {"HSE06": 2, "r²SCAN": 17}, "largest_force_ev_per_angstrom": 0.024, "relaxed_positions_of_atoms_that_moved_over_0.15_angstrom": {"Ga3": [9.55, 3.6, 11.52], "In19": [7.19, 5.0, 2.69], "In21": [8.18, 1.39, 9.96], "In22": [6.4, 3.67, 5.39], "In23": [4.82, 2.55, 8.83], "In25": [2.68, 0.15, 9.05], "In26": [8.54, 2.01, 3.5], "O31": [0.61, 2.72, 11.25], "O32": [8.21, 6.25, 9.22], "O44": [5.4, 4.46, 9.05], "O46": [8.53, 1.27, 7.86], "O49": [3.12, 2.24, 10.3], "O50": [9.12, 4.04, 2.47], "O51": [7.73, 11.08, 4.88], "O53": [6.76, 8.71, 8.4], "O56": [5.26, 0.49, 4.57], "O57": [8.72, 3.53, 9.77], "O58": [6.22, 6.07, 7.08], "O60": [5.68, 2.16, 6.84], "O66": [7.22, 10.71, 10.49], "O67": [8.17, 2.61, 5.53], "O68": [10.81, 5.84, 5.07], "O69": [6.11, 4.96, 0.77], "O70": [9.6, 0.43, 2.52], "O77": [7.87, 2.11, 1.07], "O78": [4.83, 4.93, 4.9], "O82": [9.98, 11.56, 9.95], "O86": [4.37, 3.01, 2.16], "O88": [9.35, 4.57, 7.05], "O89": [7.58, 5.55, 4.78], "O90": [3.13, 4.96, 7.18], "Zn92": [7.38, 0.99, 6.32], "Zn93": [7.18, 4.74, 9.78], "Zn100": [5.37, 1.57, 3.01], "Zn102": [5.99, 2.96, 1.03], "Zn103": [2.8, 2.44, 1.39], "Zn104": [9.59, 2.71, 6.79], "N106": [6.66, 3.01, 3.35]}}]}